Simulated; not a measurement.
{"formula": "SrIrAl2", "space_group": "R-3m", "property": "orbital make-up of the electronic states", "method": {"name": "r²SCAN, with Löwdin's projections of the states", "program": "our DFT code", "known_error": "In our tests on 61 crystals, our DFT code and VASP agreed within 0.05 eV on a centre and 1 point on a share nine times in ten, but another choice of orbitals often changes a share by 10 to 60% of itself, and typically moves a centre by 0.1 eV, or by 0.3 for an early metal's d and 0.7 for a metal's p."}, "notes": ["Our DFT code projects the states on free atoms' orbitals, made orthogonal by Löwdin's method, and our own script averages over energy, so counts and shares are approximate.", "A shell's centre is the mean energy of the middle 80% of its filled states, over all its element's atoms, and its marks are the means around their 10% and 90% points. Its count includes its share of the bonds, so a formally empty shell has one too.", "Energies are from the Fermi level, and states are counted down to −12 eV, or −17 for Al 3p. A shell may have gaps between its marks, so its centre is a mean and needn't be a level. Weight in a distant band can pull a mark far out, and the centre too.", "Densities of states are of both spins, and are converged to about 5%, except beside narrow peaks and in dips. Those at the Fermi level are averaged over about 0.1 eV, so beside a steep edge they take in its tail.", "The rest of the states lies in shells that aren't named, such as most elements' outer s, or in no orbital, as between the atoms. Most metals' empty p shells aren't projected on, so their neighbours' counts and shares take in part of that weight.", "The empty d shell of Sr is projected on for the shares, and not for the counts.", "The d shell of Sr is wide enough to take in part of the neighbours' states, so its weight at the Fermi level can be too high.", "These states are calculated without spin–orbit coupling, which would split Ir 5d."], "structure": {"cell": {"a": 4.291, "c": 16.988}, "sites": [["Sr", "3a", 0, 0, 0], ["Ir", "3b", 0, 0, 0.5], ["Al", "6c", 0, 0, 0.1943]], "relaxed_in": "r²SCAN", "starting_structure": "a calculated one from the Alexandria database"}, "values": {"filled_shells": {"Ir 5d": {"electrons_per_atom": 8.3, "centre_eV": -2.76, "lower_mark_eV": -4.7, "upper_mark_eV": -1.6}, "Al 3p": {"electrons_per_atom": 2.4, "centre_eV": -3.02, "lower_mark_eV": -6.7, "upper_mark_eV": -0.5}}, "states_at_the_fermi_level_per_eV_per_atom": 0.32, "mean_states_per_eV_per_atom_in_ranges_from_the_fermi_level": {"−1.5 to 0 eV": 0.48, "−0.3 to 0 eV": 0.38, "0 to 0.3 eV": 0.26, "0 to 1.5 eV": 0.49}, "shares_at_the_fermi_level_percent": {"Al 3p": 45, "Sr 4d": 27, "Ir 5d": 16, "the rest": 12}, "states_at_the_fermi_level_per_eV_per_atom_of_its_element": {"Sr 4d": 0.34, "Ir 5d": 0.21, "Al 3p": 0.28}}, "ground_state": {"method": "r²SCAN", "program": "our DFT code", "energy_above_hull_meV_per_atom": 26, "magnetic_order": "none"}, "notes_on_the_results": {"notes": ["Within 1.5 eV of the Fermi level the density of states, per eV and atom and averaged over about 0.1 eV, is highest (0.90) at +0.90 eV. It stays above half of that from +0.48 to +1.18 eV. Within 1.5 eV of the Fermi level it is lowest (0.24) at +0.25 eV.", "The remaining notes are on the crystal's structure and ground state.", "The crystal lies 26 meV per atom above another structure of this formula, one built by analogy with a form of SrIrIn₂, in space group Cmcm."]}, "run_times": {"this_property": ["Our DFT code, r²SCAN single point with density of states, 2 runs (4 atoms, 10×10×10 k-mesh, 18×18×18 k-mesh for the density of states): 9 to 13 s each on 16 vCPUs.", "Of these, the runs added for the analysis of the shells (methods run: r²SCAN) used 2.4 vCPU-minutes.", "Of these, the runs added for the analysis of the Fermi level (methods run: r²SCAN) used 3.5 vCPU-minutes.", "A calculation may also rest on runs that weren't added for it."]}}